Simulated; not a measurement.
{"formula": "Sr5InS6", "space_group": "C2/m", "property": "effective masses", "method": {"name": "r²SCAN+rVV10 without spin–orbit coupling or phonons, as the bare bands' conductivity masses, averaged over each edge's carriers at 300 K", "program": "The DFT code and BoltzTraP2 26.3.1"}, "notes": ["A carrier's mass is the harmonic mean over directions.", "The distance to the next band is the least at one k-point, among the states within 0.1 eV of the edge.", "Spin–orbit coupling on its heavy atoms can change the masses markedly.", "The moments are held in their order, which a real crystal may have lost at 300 K. Another order, even of nearly the same energy, can halve or double a heavy mass.", "The remaining notes are on the crystal's structure and ground state.", "r²SCAN+rVV10 can choose the wrong magnetic order, or give one to a crystal that really has none."], "caution": "Some of these results are doubtful; see the notes after them.", "structure": {"cell": {"a": 7.312, "b": 12.66, "c": 7.31, "beta": 109.43}, "sites": [["Sr", "2a", 0, 0, 0], ["Sr", "4g", 0, 0.3345, 0], ["Sr", "4h", 0, 0.167, 0.5], ["In", "2d", 0, 0.5, 0.5], ["S", "4i", 0.2537, 0, 0.7462], ["S", "8j", 0.2468, 0.336, 0.7476]], "relaxed_in": "r²SCAN+rVV10", "starting_structure": "a calculated one from the Alexandria database"}, "values": {"electron_mass_mₑ": 7.5, "electron_masses_by_direction_mₑ": {"at 8° from [101]": 6.1, "along b": 8.3, "at 8° from [10−1]": 8.5}, "electron_density_of_states_mass_mₑ": 3.9, "effective_density_of_conduction_states_at_300_K_per_cm3": 2e+20, "distance_to_the_next_conduction_band_of_its_spin_eV": 0.99, "hole_mass_mₑ": 9.0, "hole_masses_by_direction_mₑ": {"at 5° from a": 7.2, "along b": 9.9, "at 5° from the normal to the ab plane": 11}, "hole_density_of_states_mass_mₑ": 12, "effective_density_of_valence_states_at_300_K_per_cm3": 1e+21, "distance_to_the_next_valence_band_of_its_spin_eV": 1.7}, "ground_state": {"method": "r²SCAN+rVV10", "program": "dft", "energy_above_hull_meV_per_atom": 82, "magnetic_order": "antiferromagnetic"}, "notes_on_the_results": {"notes": ["The gap of these bands, 0.36 eV, is well under HSE06's, 0.74, so their edges may be other states than the real ones, or have other shapes.", "The magnetic cell is twice as large as the crystal's primitive cell. That folds the bands, so the next band can be the same one, brought from another wavevector.", "The remaining notes are on the crystal's structure and ground state.", "In r²SCAN+rVV10, a gap as narrow as this crystal's is often half the real one, or less."], "on_the_method": {"known_error": "We have no test on magnets or on bands as narrow as its electrons' and holes', whose masses depend strongly on the functional, and whose real carriers often hop as small polarons."}}, "run_times": {"this_property": ["r²SCAN+rVV10 single point with band energies, 6 runs (24 atoms, 144 k-points, spin-polarised): from 30 s (bands at 1 k-point) to 2.3 min (bands at 320 k-points) on 16 vCPUs (AMD EPYC), summing to 7.9 min.", "BoltzTraP2, band interpolation and Boltzmann transport (24 atoms, 4 bands, 276 irreducible k-points): 5 s on 4 vCPUs (AMD EPYC).", "Together these used 2.1 vCPU-hours."]}}